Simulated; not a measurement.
{"formula": "Y3ZrZn2", "space_group": "P4/mmm", "property": "magnetic ground state among collinear orders", "method": {"name": "r²SCAN", "program": "dft", "known_error": "On metals with no moment on V to Ni or in an f shell in our tests, it told rightly whether a magnet has a net moment or is an antiferromagnet in 4 of 7, gave moments to 7 of 18 that have no magnetic order, and made weak magnets' moments several times too large. Its competing phases and elements may have used any of our builds. Put on one zero, their energies agreed within 0.13 meV per atom in nine of ten, but about one magnetic run in fifty ended in another state."}, "notes": ["The moments are spins alone, and a site's is that within a sphere whose radius is about 0.4 of its atom's shortest bond.", "r²SCAN can give a metal moments that are too large, or that the real one lacks, and can choose the wrong order."], "caution": "Some of these results are doubtful; see the notes after them.", "structure": {"cell": {"a": 3.512, "c": 11.886}, "sites": [["Y", "1a", 0, 0, 0], ["Y", "2g", 0, 0, 0.307], ["Zr", "1d", 0.5, 0.5, 0.5], ["Zn", "2h", 0.5, 0.5, 0.1526]], "relaxed_in": "r²SCAN", "starting_structure": "a calculated one from the Alexandria database"}, "values": {"magnetic_order": "antiferromagnetic", "kind_of_order_is_decided_in_this_method": true, "net_moment_μB_per_formula_unit": 0.0, "site_moments_μB": {"Zr": [0.75, -0.75]}, "list_of_orders": [{"order": "the ground state's order (spins opposed in all of the Zr–Zr pairs at 3.49 Å)", "energy_meV_per_magnetic_atom": -30}, {"order": "spins opposed in half of the Zr–Zr pairs at 3.49 Å (0.3 μB on Zr)", "energy_meV_per_magnetic_atom": -4.9}, {"order": "no moments", "energy_meV_per_magnetic_atom": 0}]}, "ground_state": {"method": "r²SCAN", "program": "dft", "energy_above_hull_meV_per_atom": 69}, "notes_on_the_results": {"notes": ["By their coarse meshes of k-points, the list's energies can be several meV off.", "Spins are opposed in all of the Zr–Zr pairs at 3.51 Å and in none at 4.97 Å. The spins form alternating (110) layers, 2.5 Å apart.", "This is the lowest state found from ten collinear starts. The list's distances and energies, per Zr, are from rougher runs with fewer k-points, on the structure relaxed from parallel spins. With the two compared states relaxed and with the full k-points, this state lies 33 meV per Zr below the state without moments."]}}